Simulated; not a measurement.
{"material": "amorphous In₄₈Zn₂₆Zr₂₆ oxide", "nominal_atomic_percent": {"In": 19.2, "O": 60.0, "Zn": 10.4, "Zr": 10.4}, "how_its_cells_were_made": "The learned potential PET-MAD-S 1.6 cooled 6 melts of about 102 atoms (starting temperature 3500 to 4300 K) at 78 to 95 K/ps, with its pressure corrected to DFT's, to 45% of their starting temperature, and then to 300 K in a few ps. VASP, in r²SCAN+rVV10 without spin, then relaxed each glass's atoms and volume at 0 K. Springs kept the hot anions from pairing. So fast a quench leaves more disorder than a real glass has, and the composition may really crystallise or unmix.", "cell": "Number 5 of 6. One cell's values scatter about the glass's.", "atoms_in_the_cell": {"In": 20, "O": 63, "Zn": 11, "Zr": 11}, "structure": {"method": "A learned potential's quench, last relaxed in r²SCAN+rVV10 by our DFT code.", "cubic_cell_side_angstrom": 11.175, "positions_angstrom": {"In": [[1.47, 0.13, 5.33], [3.08, 9.26, 3.59], [5.37, 0.11, 3.14], [1.83, 10.87, 1.12], [4.01, 5.35, 7.75], [3.63, 5.68, 1.46], [0.76, 2.95, 8.33], [2.73, 2.84, 2.8], [4.79, 0.06, 6.48], [8.38, 3.44, 10.25], [9.03, 0.95, 8.38], [6.28, 8.18, 1.84], [4.72, 10.58, 10.95], [9.11, 3.35, 2.4], [0.93, 6.35, 3.27], [5.95, 2.89, 1.32], [7.4, 9.4, 9.29], [1.78, 3.79, 5.62], [1.79, 10.93, 8.73], [6.54, 8.36, 5.01]], "O": [[11.09, 6.6, 1.38], [10.16, 3.94, 0.66], [8.09, 2.19, 0.93], [10.7, 10.59, 5.92], [1.56, 1.78, 1.42], [2.44, 4.09, 7.59], [7.57, 0.06, 2.93], [8.46, 11.01, 10.15], [3.92, 3.59, 1.0], [9.64, 1.71, 3.76], [10.65, 7.43, 6.59], [11.04, 3.7, 6.58], [8.41, 10.34, 7.48], [7.95, 7.01, 5.89], [4.78, 2.1, 3.05], [10.35, 0.66, 0.98], [1.5, 1.27, 7.29], [3.73, 10.28, 1.75], [8.56, 1.77, 6.36], [7.44, 2.31, 8.74], [10.17, 2.41, 9.41], [10.83, 10.79, 8.92], [8.42, 6.87, 0.41], [1.92, 8.86, 5.3], [5.82, 6.38, 4.43], [0.94, 9.42, 11.09], [9.25, 9.55, 1.17], [1.35, 3.41, 10.31], [6.6, 9.53, 0.32], [10.67, 7.78, 3.59], [1.04, 5.79, 5.29], [5.99, 4.9, 7.67], [2.43, 6.26, 11.09], [5.34, 9.14, 3.45], [2.94, 7.13, 3.04], [5.06, 2.17, 6.7], [2.85, 0.58, 10.43], [8.65, 5.23, 9.15], [6.18, 7.52, 8.63], [1.4, 2.14, 4.36], [3.48, 4.14, 4.39], [9.58, 4.63, 4.09], [3.27, 10.22, 7.52], [3.52, 6.59, 6.15], [1.2, 10.59, 3.15], [0.22, 6.4, 9.84], [8.89, 8.02, 8.67], [6.7, 3.54, 4.92], [5.37, 9.15, 6.47], [1.71, 4.71, 2.12], [3.56, 11.11, 4.7], [3.52, 8.98, 10.14], [1.02, 8.73, 8.22], [7.27, 4.43, 2.45], [7.84, 7.34, 3.04], [8.34, 4.69, 6.5], [6.51, 4.09, 10.87], [8.36, 9.43, 4.85], [5.56, 10.35, 8.99], [5.4, 6.53, 1.11], [6.38, 0.36, 5.13], [5.86, 0.8, 0.88], [3.0, 7.11, 8.44]], "Zn": [[9.79, 2.93, 5.34], [9.53, 6.75, 10.03], [11.03, 2.2, 0.07], [7.06, 5.58, 0.72], [4.92, 2.82, 4.85], [3.98, 6.06, 4.4], [2.85, 2.42, 11.03], [11.15, 0.91, 2.83], [10.27, 5.47, 6.1], [9.55, 7.98, 5.03], [10.35, 10.31, 10.82]], "Zr": [[7.5, 5.29, 4.43], [1.69, 7.46, 6.57], [9.48, 7.77, 1.92], [1.8, 7.87, 10.03], [4.51, 8.67, 8.25], [8.35, 0.21, 4.89], [7.98, 0.11, 0.97], [10.23, 9.36, 7.47], [6.89, 3.08, 6.98], [7.62, 6.27, 7.82], [0.66, 5.13, 0.19]]}}, "density": {"method": "The volume that VASP's r²SCAN+rVV10 gave after the learned potential's quench.", "known_error": "It was 4% from the measured density (root mean square) in 45 oxide glasses and dense films.", "g_per_cm3": 5.98}, "thermal_conductivity": {"method": "Calculated by the harmonic theory of Allen and Feldman, in r²SCAN+rVV10 without spin, by our plane-wave PAW DFT code. That relaxed the cell's atoms again at its volume, to 0.003 eV/Å, and found its force constants by perturbation theory, at 500 eV and Γ. They were interpolated to 4×4×4 wavevectors, with the long-ranged forces of the Born charges. A mode's diffusivity sums its couplings to the others by the heat flux, and we gave that sum's delta function a Gaussian's standard deviation of 0.94 meV, which is four spacings of the lower half of the modes. The modes have Bose–Einstein statistics, and the structure is frozen at every temperature. Anharmonicity, the long free paths of sound waves, any electrons' heat and a film's interfaces are left out.", "known_error": "It usually reads low, and it failed its check on films. For about 55 bulk oxide glasses at room temperature, it gave a median 0.8 of the measured value, and 0.65 to 1.1 for eight in ten. About a quarter of those were measured as diffusivities, which we multiplied by our own heat capacities. For 19 oxide and nitride films the median was 0.8 too, but that range was 0.5 to 1.6, and it predicted the changes between one laboratory's films no better than assuming none. In–Zn and In–Ga–Zn oxides read 0.45 to 0.75, and no oxide of Hf or Zr could be checked. Other temperatures are nearly unchecked, and the cold values can be much lower still, as Si₃N₄'s was at 100 K.", "at_300_k_w_per_m_k": 0.809, "along_x_y_and_z_at_300_k_w_per_m_k": [0.814, 0.833, 0.78], "by_temperature_w_per_m_k": {"100 K": 0.444, "150 K": 0.591, "200 K": 0.693, "250 K": 0.762, "300 K": 0.809, "400 K": 0.866, "500 K": 0.896, "600 K": 0.914}}, "dielectric_response": {"method": "Perturbation theory in r²SCAN+rVV10 by our DFT code, on a shifted 2×2×2 mesh, with the ions' part from the harmonic modes at Γ. One soft mode can dominate that part in a cell.", "known_error": "These weren't themselves checked against measurements. In 356 oxide cells both constants were a median 2% above those of a method in VASP, whose static constant erred by about 25% against measured oxides. That one was 1.6 to 1.8 times too high for five of nine films with much La or Zr, and only 0.4 to 0.6 of the four highest measured constants, those of Nb₂O₅, SrTa₂O₆, LaLuO₃ and a bismuth borate.", "electronic_dielectric_constant": 4.33, "static_dielectric_constant": 15.9, "mean_born_charges_e": {"In": 3.28, "O": -2.27, "Zn": 2.11, "Zr": 4.94}}, "run_times": ["r²SCAN+rVV10 relaxation, perturbation theory with a field and Allen–Feldman sums in our DFT code (105 atoms): 657 s on 16 vCPUs (AMD EPYC)."]}